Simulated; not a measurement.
{"formula": "HfPtAu", "space_group": "P4/mmm", "property": "orbital make-up of the electronic states", "method": {"name": "r²SCAN, with Löwdin's projections of the states", "program": "our DFT code", "known_error": "In our tests on 61 crystals, our DFT code and VASP agreed within 0.05 eV on a centre and 1 point on a share nine times in ten, but another choice of orbitals often changes a share by 10 to 60% of itself, and typically moves a centre by 0.1 eV, or by 0.3 for an early metal's d and 0.7 for a metal's p."}, "notes": ["Our DFT code projects the states on free atoms' orbitals, made orthogonal by Löwdin's method, and our own script averages over energy, so counts and shares are approximate.", "A shell's centre is the mean energy of the middle 80% of its filled states, over all its element's atoms, and its marks are the means around their 10% and 90% points. Its count includes its share of the bonds, so a formally empty shell has one too.", "Energies are from the Fermi level, and states are counted down to −12 eV, or −17 for Hf 5d. A shell may have gaps between its marks, so its centre is a mean and needn't be a level. Weight in a distant band can pull a mark far out, and the centre too.", "Densities of states are of both spins, and are converged to about 5%, except beside narrow peaks and in dips. Those at the Fermi level are averaged over about 0.1 eV, so beside a steep edge they take in its tail.", "The rest of the states lies in shells that aren't named, such as most elements' outer s, or in no orbital, as between the atoms. Most metals' empty p shells aren't projected on, so their neighbours' counts and shares take in part of that weight.", "These states are calculated without spin–orbit coupling, which would split Au 5d, Hf 5d and Pt 5d."], "structure": {"cell": {"a": 3.501, "c": 8.646}, "sites": [["Hf", "1a", 0, 0, 0], ["Hf", "1d", 0.5, 0.5, 0.5], ["Pt", "2g", 0, 0, 0.337], ["Au", "2h", 0.5, 0.5, 0.1647]], "relaxed_in": "r²SCAN", "starting_structure": "a calculated one from the Open Quantum Materials Database"}, "values": {"filled_shells": {"Hf 5d": {"electrons_per_atom": 3.0, "centre_eV": -3.27, "lower_mark_eV": -6.6, "upper_mark_eV": -0.7}, "Pt 5d": {"electrons_per_atom": 9.0, "centre_eV": -3.25, "lower_mark_eV": -5.6, "upper_mark_eV": -1.7}, "Au 5d": {"electrons_per_atom": 9.5, "centre_eV": -5.48, "lower_mark_eV": -6.7, "upper_mark_eV": -3.3}}, "states_at_the_fermi_level_per_eV_per_atom": 0.34, "mean_states_per_eV_per_atom_in_ranges_from_the_fermi_level": {"−1.5 to 0 eV": 0.44, "−0.3 to 0 eV": 0.33, "0 to 0.3 eV": 0.37, "0 to 1.5 eV": 0.33}, "shares_at_the_fermi_level_percent": {"Hf 5d": 50, "Pt 5d": 14, "Au 5d": 5, "the rest": 32}, "states_at_the_fermi_level_per_eV_per_atom_of_its_element": {"Hf 5d": 0.5, "Pt 5d": 0.14, "Au 5d": 0.047}}, "ground_state": {"method": "r²SCAN", "program": "our DFT code", "energy_above_hull_meV_per_atom": 44, "magnetic_order": "none"}, "notes_on_the_results": {"notes": ["Within 1.5 eV of the Fermi level the density of states, per eV and atom and averaged over about 0.1 eV, is highest (0.85) at the lower end of that range. Within 1.5 eV of the Fermi level it is lowest (0.18) at +0.85 eV.", "The remaining notes are on the crystal's structure and ground state.", "The crystal lies 44 meV per atom above another structure of this formula, one from OQMD in space group P4/nmm."]}, "run_times": {"this_property": ["Our DFT code, r²SCAN single point with density of states (6 atoms, 400 k-points, 2,888-point k-mesh for the density of states): 40 s on 4 vCPUs (Intel Xeon)."]}}